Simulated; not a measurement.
{"what": "Modifying a surface, as before an etch: added Br, on bare Nb(110)", "coverage": "12 Br atoms in the cell, which is 13.0 per nm², or 1 for each (1×1) cell of the unreconstructed face", "series": "The coverage changes, through 1, 3, 4, 6, 9 and 12 in the cell.", "method": "Plane-wave PAW DFT in our DFT code, with a smooth cutoff centred on 570 eV, a shifted 3×4 mesh, a dipole correction, and Gaussian smearing of 0.2 eV, extrapolated to zero. Slabs and gases were relaxed in r²SCAN+rVV10. RPBE and rev-vdW-DF2 are single points on the r²SCAN+rVV10 structures and lattice, and of those only rev-vdW-DF2 has dispersion. The cell keeps the untreated lattice, so a modified layer can be strained. Energies have no zero-point, thermal or spin–orbit terms, and none is a barrier. Each slab's energy had a search for lower electronic states, spin-polarised ones included. Each gas is the lowest of a few shapes, in each functional's own lowest spin, which needn't be the measured ground state.", "starting_surface": "Nb₆₀, over 92.1 Å². The slab was cut from the bulk crystal, with 5 atomic layers. The lowest 2 are held at the bulk's places.", "search": "Basin hopping with short anneals, on the learned potentials PET-MAD-XS and PET-MAD-S (1.6), which have no spin, tried 22,449 structures, with the added atoms on the surface, in its bonds and beneath it. From the lowest, 400 more were tried on another learned potential. In at least one round the lowest there didn't count, as part of its layer had come off or stood too high. The lowest structures at a lower coverage (repeated at other sites) and with other added elements were also tried here, first on a learned potential. The surface's own atoms could move, but none was added or lost. A structure didn't count if a molecule had come off, if two like added atoms had bonded, if one lay among the held atoms, or if it stood over 6 Å above the starting top. DFT calculated 20 of them and relaxed 11, with PET-MAD-S choosing the optimiser's steps. DFT ranked them without spin, apart from the few that had a search for lower states, and then tried 19 of the others again with spin. The lowest in this cell needn't be the real surface's form, nor one that it can reach.", "known_errors": "This kind's check against measurements passed for structures, and missed for energies and levels. In r²SCAN+rVV10, 25 bond lengths of adatoms on metals, Si and Ge were off by a mean 1.3% (0.03 Å), and the commonest site was right in all 30 layers, though for I on Ni(100) the lowest structure was a rebuilt one, and not the measured overlayer. It overbound H, O, Cl and I on metals by a mean 12% of the bond to the free atom (0.41 eV in 14 cases, against a mark of 8%), and by 28% in the four with a halogen. On those 14, rev-vdW-DF2 erred by 12% and RPBE by 5%. They take the lowest calculated coverage, which can be below the measured one. In r²SCAN+rVV10, eight changes of a work function, ionisation energy or electron affinity were off by a mean 38% (0.51 eV, against a mark of 25%), and 11 of 12 measured signs were right. The largest error was 87% (2.6 eV), for O on diamond, where the search found a rebuilt layer that the real surface needn't have. Against nine measured enthalpies of reactions among main-group gases, the bare electronic energies were off by a mean 2% (0.16 eV) in r²SCAN+rVV10, 8% in RPBE, 5% in rev-vdW-DF2 and 2% in HSE06. Against four of tungsten's fluorides, which also lack spin–orbit coupling, r²SCAN+rVV10 overbound by a mean 7% (0.9 eV). Removal energies haven't been checked against measurements, and aren't etch rates. They can jump by several eV between coverages, with how well the hole heals. Of about 1,600 whose remaining atoms another calculation also reached, a fifth were over 10% lower with the rest in its lowest known form. RPBE's removal energies can be far below the others'. In one test each on Si, TiN and HfO₂, relaxing the slabs in RPBE at its own volume raised them by 1, 5 and 19% (up to 0.65 eV), which closed under a fifth of that difference. A second search, twice as hard and from another seed, ended over 0.05 eV a cell above or below the first in 3 of 78 plain overlayers, and in 33 of 76 rebuilt layers. Those 33 differed by a median 3% of the mean reaction energy (0.04 eV), and four by over 10%. On the same structures and one k-point, VASP differed from our DFT code by a mean 0.7% in both 173 reaction energies (0.01 eV) and 100 removal energies (0.03 eV). Lower structures can still have been missed. A rebuilt layer's shift of levels depends on the structure that its search ended in, which all the methods share. In 76 such layers a second search moved it by a mean 22% (0.24 eV) in r²SCAN+rVV10, and by up to 2 eV, with a change of sign. It moved 78 plain overlayers' shifts by a mean 4%, and seven of those by 0.05 to 0.5 eV.", "lowest_structure_in_r²SCAN+rVV10": "Back bonds broken in the cell: 6. Added atoms that lie beneath a neighbour: 1. Atoms other than H, N, O, S and halogens that lie over 1.2 Å from the starting places that they best match: 1 Nb (up to 5.1 Å; 1 lifted by over 1.5 Å, and at most 4.8).", "reaction_energies_eV (negative is downhill)": [{"reaction": "1/2 Br₂(g) → Br(surface)", "mean_from_the_starting_surface": {"r²SCAN+rVV10": -2.45, "RPBE": -1.69, "rev-vdW-DF2": -2.16}, "methods_on_its_sign": "they agree", "mean_from_9_to_12_in_the_cell": {"r²SCAN+rVV10": -1.24, "RPBE": -0.94, "rev-vdW-DF2": -1.02}}, {"reaction": "Br(g) → Br(surface)", "mean_from_the_starting_surface": {"r²SCAN+rVV10": -3.62, "RPBE": -2.81, "rev-vdW-DF2": -3.4}, "methods_on_its_sign": "they agree"}, {"reaction": "HBr(g) → Br(surface) + 1/2 H₂(g)", "mean_from_the_starting_surface": {"r²SCAN+rVV10": -1.93, "RPBE": -1.22, "rev-vdW-DF2": -1.72}, "methods_on_its_sign": "they agree"}], "taking_off_an_atom": {"about": "The energy to take one atom of the surface into the gas, alone or with ligands from within 5 Å. PET-MAD-S ranked up to 12 unlike atoms that have enough within that reach, mostly with only their own and the nearest others, and DFT relaxed what the easiest of those left behind. That had no further search, so each value is an upper bound on its reaction's energy in this cell. A lone atom was taken from a modified site. Bonds and moves are net changes, since a like atom can drop into the hole. Only these products were tried.", "from_this_surface": [{"leaves_as": "NbBr₃(g)", "its_unpaired_electrons_in_r²SCAN+rVV10": 2, "energy_eV": {"r²SCAN+rVV10": 1.07, "RPBE": 0.05, "rev-vdW-DF2": 1.02}, "methods_on_the_sign": "they agree", "bonds_cut": {"Nb–Br": 1}, "its_ligands": "It had 3 of its 3 ligands already.", "atoms_tried": 1, "largest_move_of_the_rest_Å": 0.11}, {"leaves_as": "NbBr₅(g)", "its_unpaired_electrons_in_r²SCAN+rVV10": 0, "energy_eV": {"r²SCAN+rVV10": 1.18, "RPBE": -1.34, "rev-vdW-DF2": 0.6}, "methods_on_the_sign": "they disagree, though the two with dispersion agree", "bonds_cut": {"Nb–Br": 9}, "its_ligands": "It had 4 of its 5 ligands, but by the net change it left 1 of those behind, and took 2 from other atoms.", "atoms_tried": 1, "largest_move_of_the_rest_Å": 1.0}], "from_the_starting_surface": [{"leaves_as": "Nb(g)", "its_unpaired_electrons_in_r²SCAN+rVV10": 5, "energy_eV": {"r²SCAN+rVV10": 8.08, "RPBE": 7.62, "rev-vdW-DF2": 8.63}, "methods_on_the_sign": "they agree", "bonds_cut": {"Nb–Nb": 6}, "atoms_tried": 2, "largest_move_of_the_rest_Å": 0.13}]}, "the_modified_layer": {"about": "All in r²SCAN+rVV10, as means over each group. For the surface's own atoms, two numbers are the values before and after the modification. Bonds are judged by distance. A back bond joins two of the starting surface's atoms, other than H and terminal groups, and counts as broken once it's 25% longer or another atom has gone into it. ICOHP (more negative for a stronger covalent bond, and not a bond energy) and the bond order ICOBI come from our DFT code's own, still provisional projection, and compare only between bonds of the same elements. Bader's charges are left out where their basins are in doubt. Löwdin's depend on the projection, and show only trends.", "added_atoms": [{"atoms": "6 Br, bonded to 3 Nb", "height_over_those_Å": 2.04, "Bader_charge_e": -0.58, "Löwdin_charge_e": -0.13, "Br–Nb": {"length_Å": 2.688, "range_Å": [2.66, 2.72], "ICOHP_eV": -2.18, "ICOBI": 0.35}}, {"atoms": "3 Br, bonded to 1 Nb", "height_over_those_Å": 0.58, "Bader_charge_e": -0.54, "Löwdin_charge_e": -0.3, "Br–Nb": {"length_Å": 2.455, "ICOHP_eV": -4.43, "ICOBI": 0.98}}, {"atoms": "1 Br, bonded to 2 Nb, with at least one of those over 0.6 Å above it", "height_over_those_Å": -0.21, "Bader_charge_e": -0.64, "Löwdin_charge_e": -0.2, "Br–Nb": {"length_Å": 2.656, "range_Å": [2.59, 2.72], "ICOHP_eV": -2.53, "ICOBI": 0.41}}, {"atoms": "1 Br, bonded to 4 Nb", "height_over_those_Å": 2.0, "Bader_charge_e": -0.59, "Löwdin_charge_e": -0.16, "Br–Nb": {"length_Å": 2.842, "range_Å": [2.63, 3.0], "ICOHP_eV": -1.59, "ICOBI": 0.25}}, {"atoms": "1 Br, bonded to 5 Nb", "height_over_those_Å": 0.75, "Bader_charge_e": -0.75, "Löwdin_charge_e": 0.06, "Br–Nb": {"length_Å": 2.796, "range_Å": [2.57, 2.96], "ICOHP_eV": -1.5, "ICOBI": 0.21}}], "lowest_and_highest_added_atom_over_the_starting_top_Å": [-0.13, 5.59], "mean_distance_to_the_nearest_like_added_atom_Å": {"Br": 3.38}, "the_surface's_atoms": [{"atoms": "3 Nb, bonded to 1 Br of the added atoms", "rise_Å": -0.02, "Bader_charge_e": [0.03, 0.1], "change_of_Löwdin_charge_e": 0.01, "back_bonds_an_atom": {"before": 7.3, "kept": 6.7, "broken": 0.7}, "kept_back_bonds": {"to": "Nb", "length_Å": [2.839, 2.835], "ICOHP_eV": [-1.94, -1.99], "ICOBI": [0.498, 0.515]}}, {"atoms": "5 Nb, bonded to 2 Br of the added atoms", "rise_Å": 0.13, "Bader_charge_e": [-0.1, 0.39], "change_of_Löwdin_charge_e": 0.2, "back_bonds_an_atom": {"before": 6.0, "kept": 5.6, "broken": 0.4}, "kept_back_bonds": {"to": "Nb", "length_Å": [2.825, 2.849], "ICOHP_eV": [-2.13, -1.96], "ICOBI": [0.603, 0.554]}}, {"atoms": "5 Nb, bonded to 3 Br of the added atoms", "rise_Å": 0.1, "Bader_charge_e": [-0.11, 0.43], "change_of_Löwdin_charge_e": 0.2, "back_bonds_an_atom": {"before": 6.0, "kept": 5.6, "broken": 0.4}, "kept_back_bonds": {"to": "Nb", "length_Å": [2.825, 2.861], "ICOHP_eV": [-2.13, -1.91], "ICOBI": [0.603, 0.531]}}, {"atoms": "1 lifted Nb, bonded to 4 Br of the added atoms", "rise_Å": 4.78, "Bader_charge_e": [-0.1, 1.66], "change_of_Löwdin_charge_e": 0.84, "size_of_the_Hirshfeld_moment_μB": [0, 1.48], "back_bonds_an_atom": {"before": 6.0, "kept": 0.0, "broken": 6.0}}], "broken_back_bonds_in_the_cell": 6, "the_cell's_net_and_summed_absolute_moments_μB": {"after": [1.75, 1.8]}}, "levels_eV": {"work_function_before_and_after": {"r²SCAN+rVV10": [4.69, 5.01], "RPBE": [4.38, 4.61], "rev-vdW-DF2": [4.72, 4.77]}, "its_change": {"r²SCAN+rVV10": 0.32, "RPBE": 0.22, "rev-vdW-DF2": 0.05}}, "other_structures": {"others_that_r²SCAN+rVV10_relaxed_to_within_0.01_to_0.2_eV_a_cell": 4, "some_with_other_sites_or_bonds (which needn't be the next lowest)": [{"r²SCAN+rVV10_energy_above_this_one_eV_a_cell": 0.06, "added_atoms": "4 Br bonded to 3 Nb; 3 Br bonded to 1 Nb; 2 Br bonded to 4 Nb, with at least one of those over 0.6 Å above it; 1 Br bonded to 3 Nb, with at least one of those over 0.6 Å above it; 1 Br bonded to 4 Nb; 1 Br bonded to 5 Nb. Broken bonds of the surface's own: 6."}]}, "structure": {"about": "Relaxed in r²SCAN+rVV10, in Cartesian Å, and without its 36 deepest atoms.", "cell": [[10.925, 0.0, 0.0], [-3.973, 8.427, 0.0], [0.0, 0.0, 29.0]], "added": ["Br -0.49 7.73 16.81", "Br 0.18 3.67 16.79", "Br 3.30 6.41 16.12", "Br 0.70 2.18 13.45", "Br -1.87 7.59 13.45", "Br 0.89 5.60 13.42", "Br 8.56 0.70 13.36", "Br 5.22 0.58 13.35", "Br 5.98 6.16 13.35", "Br 3.75 3.68 13.34", "Br 8.69 4.10 13.32", "Br 2.82 6.49 11.09"], "others": ["Nb 0.90 5.88 16.00", "Nb 9.87 2.09 11.42", "Nb 7.89 6.28 11.42", "Nb -0.12 7.70 11.42", "Nb 1.89 3.44 11.40", "Nb 1.43 0.68 11.37", "Nb 4.39 2.07 11.28", "Nb 6.89 0.84 11.27", "Nb 5.03 4.78 11.27", "Nb -0.60 4.87 11.26", "Nb 5.49 7.74 11.23", "Nb 7.32 3.45 11.17", "Nb 0.99 5.62 9.07", "Nb -1.50 6.99 9.03", "Nb 0.46 2.82 9.03", "Nb 2.93 1.38 9.00", "Nb 6.94 8.42 8.98", "Nb 5.41 0.01 8.97", "Nb 3.46 4.16 8.96", "Nb 8.91 4.20 8.96", "Nb 8.44 1.42 8.92", "Nb 6.46 5.61 8.91", "Nb 4.03 7.05 8.90", "Nb 5.88 2.77 8.89"]}, "run_times": ["r²SCAN+rVV10 relaxation of the starting surface in our DFT code, with other functionals' single points (60 atoms): 4,044 s on 16 vCPUs (Intel Xeon).", "r²SCAN+rVV10 relaxations of a gas in our DFT code, with other functionals' single points, 7 runs (1 to 6 atoms): 29 to 966 s each on 8 vCPUs (AMD EPYC, AMD EPYC 9755).", "relaxations with the treatment undone, on the learned potential PET-MAD-S (1.6): 20 s on 32 vCPUs (Intel Xeon 6975P-C).", "r²SCAN+rVV10 relaxations of the surfaces that products leave behind, in our DFT code, with other functionals' single points, 2 runs (59 to 68 atoms): 915 to 3,094 s each on 32 vCPUs (AMD EPYC, AMD EPYC 9755).", "basin hopping on the learned potentials PET-MAD-XS and PET-MAD-S (1.6), 2 runs (72 atoms): 1,123 to 1,374 s each on 16 vCPUs (AMD EPYC, Intel Xeon).", "random changes to structures, with no calculation, 2 runs: 5 s each on 4 vCPUs (Intel Xeon).", "relaxations with a learned potential, and not DFT, 5 runs (72 atoms): 1 to 29 s each on one shared H100.", "r²SCAN+rVV10 relaxations of a coverage's candidates in our DFT code, with other functionals' single points, 2 runs (72 atoms): 5,090 to 8,693 s each on 32 vCPUs (AMD EPYC)."]}